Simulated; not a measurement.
{"formula": "CrCo2Ru", "space_group": "P4/mmm", "property": "Mössbauer parameters", "of": {"nucleus": "99Ru"}, "method": {"name": "r²SCAN", "program": "dft", "known_error": "In our tests its isomer shifts missed 11 measured ones by 0.06 mm/s on average, of a range of 1.9."}, "notes": ["The parameters are for atoms at rest. Velocities are for the γ ray of 89.4 keV. The coupling is eQVzz, for the excited level's tabulated quadrupole moment Q of +231 mb (Stone, IAEA, INDC(NDS)-0833, 2021).", "The hyperfine field rests on the calculated magnetic order, leaves out its orbital and dipolar parts, which can be as large, and isn't given as a value. In our tests on two oxides, with parallel spins, it was 0.9 and 2.9 times the measured one.", "The isomer shift is against Ru metal, from the density at the nucleus by a straight line that is fitted to the measured shifts of 11 sites. Four of those are complex ions, which we calculated in salts of our own choice. We haven't compared this nucleus's calculated couplings with measured ones.", "The gradients are those of the magnetic state, whose order, uneven filling of the orbitals or slight distortion can give a site a gradient or an asymmetry that the structure's symmetry forbids.", "The remaining notes are on the crystal's structure and ground state.", "r²SCAN puts the magnetic metals Cr, Fe and Co too low in energy beside many of their compounds, so one that has been made can seem unstable, most of all where that element is among its competing phases.", "r²SCAN can give a metal moments that are too large, or that the real one lacks, and can choose the wrong order."], "caution": "The crystal's structure or ground state is in some doubt; see the notes after the results.", "values": {"sites": {"Ru": {"isomer_shift_mm_per_s": 0.04, "quadrupole_coupling_mm_per_s": -0.41, "Vzz_1e21_V_per_m2": -5.26, "asymmetry": 0, "Vzz_axis": "along c", "contact_hyperfine_field_T": null}}}, "structure": {"cell": {"a": 3.603, "c": 3.763}, "sites": [["Cr", "1a", 0, 0, 0], ["Co", "2e", 0, 0.5, 0.5], ["Ru", "1c", 0.5, 0.5, 0]], "relaxed_in": "r²SCAN", "starting_structure": "a calculated one from the Alexandria database"}, "ground_state": {"method": "r²SCAN", "program": "dft", "energy_above_hull_meV_per_atom": 97, "magnetic_order": "ferrimagnetic"}, "notes_on_the_results": {"notes": ["At Ru the calculation gives a contact hyperfine field of −15.1 T, counted as positive along the crystal's net spin moment.", "By Löwdin's projections, Ru's d orbitals hold 7.42 electrons, and dxy + dx²−y² − (dxz + dyz)/2 − dz² is 0.00, with z along the axis of Vzz. These counts move charge from anions to cations, so they compare only between sites with like neighbours, and to about 0.03 electron. A positive imbalance makes Vzz more positive, but uneven p orbitals, which aren't counted, often outweigh it.", "The remaining notes are on the crystal's structure and ground state.", "The ground state leaves out spin–orbit coupling, which is strong on Ru, and can change or remove the moments, and with them the order and any gap."]}, "run_times": {"this_property": ["r²SCAN single point with electric field gradients, 2 runs (4 atoms, spin-polarised): 48 s (7,680 k-points) and 1.7 min (20,328 k-points) on 16 vCPUs (AMD EPYC).", "r²SCAN single point (4 atoms, 4,056 k-points, spin-polarised): 92 s on 4 vCPUs (AMD EPYC).", "Together these used 47 vCPU-minutes."]}}